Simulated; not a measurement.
{"formula": "BiTeI", "space_group": "P3m1", "property": "the electronic and static permittivities, Born charges and optical vibrations at Γ", "method": {"name": "the dielectric response, starting from the crystal as relaxed in BLYP", "program": "our DFT code", "run_in": "BLYP", "as_run": ["Our DFT code calculated the response to a field and the vibrations at Γ by perturbation theory in BLYP, for the relaxed crystal. The k-mesh may be coarse for the vibrations. It wasn't refined further, since a small error in their forces would change the static permittivity by under 4%."], "by_quantity": ["birefringence: BLYP, of the electrons alone, at long wavelengths; in size", "refractive index: BLYP, of the electrons alone, at long wavelengths"], "in_general": "Perturbation theory gives the electronic permittivity and, except in most magnets, the Born charges. Where it can't take the ground state's functional, another stands in. Harmonic vibrations give the ions' part. Against measurements, r²SCAN's electronic permittivity was typically 5% off (HSE06's 2%), at worst 31% high or 66% low, and the top frequency 3%. Across 120 crystals, r²SCAN's static permittivity was typically 4% off below 20, and 21% above. Our DFT code gives the electrons' response and force constants. A repeat uses VASP. Our own scripts take slopes where runs give only forces or Berry phases, impose symmetry and sum rules, find the modes, and apply Gonze and Lee's formulas.", "caveats": ["It is sometimes given in P3, a subgroup of this structure's P3m1."]}, "notes": ["Our DFT code calculated the response to a field and the vibrations at Γ by perturbation theory in BLYP, for the relaxed crystal. The k-mesh may be coarse for the vibrations. It wasn't refined further, since a small error in their forces would change the static permittivity by under 4%."], "caution": "Some of these results are doubtful; see the notes after them.", "structure": {"cell": {"a": 4.564, "c": 11.639}, "sites": [["Bi", "1a", 0, 0, 0], ["Te", "1b", "1/3", "2/3", 0.145], ["I", "1c", "2/3", "1/3", 0.8198]], "relaxed_in": "BLYP", "starting_structure": "a calculated one from the Materials Project"}, "values": {"electronic_permittivity": 5.71, "static_permittivity": 18.1, "refractive_index": 2.39, "birefringence": 1.31, "lowest_optical_vibration_at_Γ_in_cm⁻¹": 49, "highest_vibration_at_Γ_without_the_longitudinal_shift_in_cm⁻¹": 135, "highest_vibration_at_Γ_with_the_longitudinal_shift_in_cm⁻¹": 136}, "notes_on_the_results": {"notes": ["Electronic permittivity ε∞, with the ions held: 7.54 in the plane of a and b and 2.06 along c, with a mean of 5.71. Well below the gap and above the vibrations, the mean gives a refractive index of 2.390, and the birefringence is 1.310, with the lower index for a field along c.", "Born charges in e, as means over directions: Bi +3.79 (principal values +0.54, +5.41 and +5.41), Te −1.86 (principal values −2.73, −2.73 and −0.13), I −1.92 (principal values −2.67, −2.67 and −0.41). For a shift and a field along c they are +0.54, −0.13 and −0.41.", "Static permittivity, with the ions free and the cell held: 26.2 in the plane of a and b and 2.11 along c, with a mean of 18.1. Of the 12.4 that the ions add to the mean, 10.8 comes from the vibration at 49 cm⁻¹ (kinetic energy 64% I and 36% Bi) and 1.56 from that at 95 cm⁻¹ (72% Te and 19% Bi). The polar vibrations' mean frequency, weighted by what each adds and taken over inverse squares, is 51 cm⁻¹.", "Optical vibrations at Γ, without the longitudinal shift, in cm⁻¹: 49* (×2), 92*, 95* (×2), 135*. Those marked * are infrared-active. The lowest one's kinetic energy is 64% I and 36% Bi, and the highest one's 49% Bi and 46% Te. With the field that a long polar wave brings, the highest frequency in any direction is 136 cm⁻¹."], "on_the_method": {"caveats": ["Its layers, chains or molecules are all but unbound in this functional, so its volume probably depends on where the relaxation stopped."]}}, "run_times": {"this_calculation": ["Our DFT code, BLYP DFPT Γ-point phonons, permittivity and Born charges with their ground state (3 atoms, 72 k-points, 400-point k-mesh for the field's response in a reduced basis): 3.4 min on 4 vCPUs (Intel Xeon)."]}}